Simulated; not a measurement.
{"title": "HF replacing NH₂ on (*N)(*O)₂Si(NH₂), with a second HF as the proton's relay, on amorphous Si₂N₂O with 1.7 NH₂, 3.4 OH and 3.4 NH per nm², at site 2", "sort": "exchange of an end group", "process": "chemical etching, by neutral molecules or atoms in a vacuum, with no ions, light or solvent", "equation": "(*N)(*O)₂Si(NH₂) + HF(g) + HF(g) → (*N)(*O)₂SiF + HF(g) + NH₃(g)", "notation": "A star marks an atom that is bound to the rest of the solid, a dot a dangling bond, and (g) one molecule or atom in the gas.", "surface": "amorphous Si₂N₂O with 1.7 NH₂, 3.4 OH and 3.4 NH per nm². The values are those of this slab's site 2 alone, and a glass's other sites can differ widely, even with the same formula.", "molecules": ["HF, hydrogen fluoride"], "series": [{"series": "A molecule breaks one of a surface atom's bonds (the etchant: HF; the surface: amorphous Si₂N₂O with 1.7 NH₂, 3.4 OH and 3.4 NH per nm²; the site: 2; the bond: to NH₂; the atom's end groups: (NH₂); the atom's bonds to the solid: 3)", "what_changes": "the proton's relay", "here": "HF"}, {"series": "A molecule breaks one of a surface atom's bonds (the etchant: HF; the proton's relay: HF; the atom's end groups: (NH₂); the atom's bonds to the solid: 3; the kind of bond: an end group's)", "what_changes": "the surface and its site", "here": "amorphous Si₂N₂O with 1.7 NH₂, 3.4 OH and 3.4 NH per nm²; site 2; (*N)(*O)₂Si(NH₂); bond to NH₂"}], "method": {"slab": "The slab was cut from a glass that learned NEP potentials quenched from the melt, and that r²SCAN+rVV10 relaxed to zero stress. Its lower part is held, and the cut bonds there are capped with H. The learned PET-MAD-S 1.6 annealed both the glass and the slab's top, and r²SCAN+rVV10 then chose among several forms. For this record DFT relaxed all but the 43 held atoms of the slab's 115 (Si₃₅N₃₈H₂₄O₁₈), in a periodic cell of 10.92 by 10.79 Å at 90° (1.18 nm²) that is 27.5 Å high. The cell's sides and the held atoms' places were set beforehand, with our DFT code, another plane-wave PAW code.", "dft": "Plane-wave PAW DFT in VASP 6.6.1, with a cutoff of 500 eV, the Γ point alone, Gaussian smearing of 0.01 eV and a dipole correction. Each gas is one molecule in a box, at the same cutoff. The PAW datasets are VASP's F_GW_new, H_GW, N_GW_new, O_GW_new and Si, whose projectors are applied in real space on slabs. Structures were converged on r²SCAN+rVV10's own forces, to 0.03 eV/Å unless a doubt says otherwise, by our optimiser, in which a learned potential only chooses the next point. Each energy is then a single point from a fresh start, with its total moment held at a whole number. Where a closed shell on a slab had orbitals that polarise easily, or a narrow gap, a start with opposed moments was tried too, and a triplet if that won, if the gap was narrow or, in r²SCAN+rVV10, if one atom had filled and empty levels close together. A molecule with a small gap was tried at other total moments. Other methods began from r²SCAN+rVV10's moments, and on a slab kept an open shell's total. The lowest state is given, and that search can miss a lower one. The values in HSE06-D3(BJ), rev-vdW-DF2 and RPBE are such single points on r²SCAN+rVV10's structures, and not those methods' own minima or saddles. RPBE has no dispersion term, so can put a state that dispersion binds, as it does a large adsorbed molecule, far too high. Short launches in RPBE start each run, seed its spins, and print the charges of r²SCAN+rVV10's orbitals, which they then hold still. Their energies and forces, of which VASP can warn, aren't used. HSE06's exact exchange is on VASP's coarser grid (PRECFOCK = Fast), which by an estimate puts about 1% of such cases off by 0.02 to 0.05 eV, or over 10% of a small value.", "search": "Paths were searched with the potential PET-MAD (PET-MAD-S 1.6, learned from r²SCAN without spin), with D3(BJ) added. From 1 choice of reacting atoms it relaxed 180 poses with the bonds half made, tried to climb from 9 of them to saddles, and drove the bonds from 16 other starts, and found 11 paths, repeats included. 6 of the lowest paths were then tried in DFT. The record gives one that runs downhill from the gas if there is one, and otherwise the lowest, preferring those without side reactions. Each saddle has a negative curvature in DFT, and was followed down on both sides. A lower path, or another reaction altogether, may exist. Any barrier between the gas and the path's start wasn't searched for in DFT. Beside those counts, a second search from 24 new starts, with another learned potential, offered DFT two further paths. The lowest product was also sought by a second search, from new starts. Adsorbed forms were then sought again, by 350 relaxations on PET-MAD, this time also keeping those in which a proton passes to a base. Some began on the nearby NH₂ groups, which was only tried for hydrogen halides. DFT relaxed 1 of the new forms. DFT also relaxed an adsorbed form that an earlier search had met on this surface, for this step or another. That gave the adsorbed complex.", "zero_point_terms": "They are harmonic, from the vibrations of 11 atoms at and around the reacting bonds, with all the others held. DFT's are from central differences of 0.03 Å, which soften the turning of an X–H, so that a free H₂'s or HF's reads up to about 200i cm⁻¹. "}, "known_errors": ["Where 17 saddles from the same search were set against experiments, mostly for small molecules on silicon and metals, r²SCAN+rVV10's energy from the gas was off by 0.38 eV on average (70% of their mean size), and too low in 16. Against seven measured activation energies of eliminations from silanes, halodisilanes and germanes in the gas, r²SCAN+rVV10 with zero-point terms was off by 0.18 eV on average (8%), and missed our mark on the changes between like reactions (0.28 eV off, or about 100% of their mean size). On those molecules ωB97M-V (7%) and CCSD(T) (5%) met our marks. The highest step of one atom's removal didn't predict the measured activation energies of eight whole etches of Si and SiO₂, and missed our mark. Three of those, all by halogens or their atoms, had a stage for which no path to a stable product was found, and the other five were off by 0.8 eV on average (about 80%). These checks, and any counts of repeated searches, are from calculations in our DFT code, another code. The quickest 26 of 28 steps that were searched afresh in both codes had the same sort of outcome, though in one a search found only a part of the path. Their r²SCAN+rVV10 barriers and other energies differed by a mean 0.018 eV (under 2%), and by at most 0.05 eV but for two reaction energies (0.13 and 0.28 eV), whose searches probably found different products. The other 2 weren't compared.", "In a random 44 steps with a whole barrier, a harder search from another seed moved that by a mean 0.04 eV (3%), and lowered no highest saddle by over 0.05 eV, but in two it found only a barrier 0.3 or 0.5 eV (5 or 48%) higher. Of eight with a partial or stray path, it lowered one by 1.05 eV (75% of those barriers' mean). Of 11 with no barrier, it gave a saddle in one. ", "Energies are electronic ones, extrapolated to no smearing, with no zero-point, thermal or entropy terms and no spin–orbit coupling. They hold for this slab and coverage, and the slab's size wasn't varied for this case.", "A lower adsorbed form may still lie nearby. "], "doubts": ["This is one patch of 1.2 nm² of one glass, whose sites differ from each other and from other patches'. Its top has tetrahedra that share an edge, which may be unusually reactive.", "Some of these results are doubtful; see the notes after them."], "reacting_bonds": {"mechanism_searched": "The reacting Si atom gains F, and the N atom from which it parts gains H. The proton goes by way of a second HF, which takes it and gives up one of its own.", "site_and_mechanism": "by a relay", "bonds_to_form": ["Si84–F116", "F118–H117", "N113–H119"], "bonds_to_break": ["F116–H117", "F118–H119", "Si84–N113"]}, "outcome": "Two saddles were found on the path. The step's largest rise is from the path's end to the products apart.", "values": [{"quantity": "barrier, for a later part of the step", "definition": "The energy of saddle 1 less that of the adsorbed complex. It's the path's largest rise from a minimum to a later saddle. The path itself starts 0.17 eV above the latter, and no barrier between those two was calculated.", "eV": {"r²SCAN+rVV10": 0.38, "HSE06-D3(BJ)": 0.44, "rev-vdW-DF2": 0.4, "RPBE": 0.49}, "agreement": "The slab's 3 methods with dispersion span 0.06 eV, or 16% of r²SCAN+rVV10's value.", "zero_point_term_to_add_eV": {"r²SCAN+rVV10": 0.1}}, {"quantity": "saddle's energy from the gas, for a later part of the step", "definition": "The energy of saddle 1 less that of the reactants apart. It's negative where the saddle lies below the gas's level.", "eV": {"r²SCAN+rVV10": -1.44, "HSE06-D3(BJ)": -1.19, "rev-vdW-DF2": -1.32, "RPBE": -0.52}, "agreement": "The slab's 3 methods with dispersion agree on the sign, and span 0.25 eV, or 17% of r²SCAN+rVV10's value. RPBE, without dispersion, has the same sign as r²SCAN+rVV10.", "zero_point_term_to_add_eV": {"r²SCAN+rVV10": 0.25}}, {"quantity": "reverse barrier, for a part of the step", "definition": "The energy of saddle 1 less that of the path's end. It's the largest such rise on the way back from the path's end.", "eV": {"r²SCAN+rVV10": 0.64, "HSE06-D3(BJ)": 0.71, "rev-vdW-DF2": 0.59, "RPBE": 0.94}, "agreement": "The slab's 3 methods with dispersion span 0.12 eV, or 19% of r²SCAN+rVV10's value.", "zero_point_term_to_add_eV": {"r²SCAN+rVV10": 0.04}}, {"quantity": "largest rise", "definition": "Each method's own largest rise from one state to a later one, between the reactants and the products, among the states that it calculated. In r²SCAN+rVV10 it's from the path's end to the products apart.", "eV": {"r²SCAN+rVV10": 1.15, "HSE06-D3(BJ)": 1.08, "rev-vdW-DF2": 1.08, "RPBE": 0.52}, "agreement": "The slab's 3 methods with dispersion span 0.07 eV, or 6% of r²SCAN+rVV10's value.", "zero_point_term_to_add_eV": {"r²SCAN+rVV10": -0.17}}, {"quantity": "adsorption energy", "definition": "The energy of the adsorbed complex less that of the reactants apart. It's negative where the gas binds, before it reacts. Only places near the reacting sites were searched.", "eV": {"r²SCAN+rVV10": -1.82, "HSE06-D3(BJ)": -1.64, "rev-vdW-DF2": -1.72, "RPBE": -1.01}, "agreement": "The slab's 3 methods with dispersion agree on the sign, and span 0.18 eV, or 10% of r²SCAN+rVV10's value. RPBE, without dispersion, has the same sign as r²SCAN+rVV10.", "zero_point_term_to_add_eV": {"r²SCAN+rVV10": 0.16}}, {"quantity": "reaction energy", "definition": "The energy of the products apart less that of the reactants apart. It's negative where the step releases energy. The surface after was relaxed from this path's end, and may not be in its lowest form.", "eV": {"r²SCAN+rVV10": -0.92, "HSE06-D3(BJ)": -0.83, "rev-vdW-DF2": -0.83, "RPBE": -0.94}, "agreement": "The slab's 3 methods with dispersion agree on the sign, and span 0.09 eV, or 10% of r²SCAN+rVV10's value. RPBE, without dispersion, has the same sign as r²SCAN+rVV10.", "zero_point_term_to_add_eV": {"r²SCAN+rVV10": 0.05}}, {"quantity": "reaction energy before anything leaves", "definition": "The energy of the path's end less that of the reactants apart.", "eV": {"r²SCAN+rVV10": -2.08, "HSE06-D3(BJ)": -1.91, "rev-vdW-DF2": -1.91, "RPBE": -1.46}, "agreement": "The slab's 3 methods with dispersion agree on the sign, and span 0.17 eV, or 8% of r²SCAN+rVV10's value. RPBE, without dispersion, has the same sign as r²SCAN+rVV10.", "zero_point_term_to_add_eV": {"r²SCAN+rVV10": 0.22}}, {"quantity": "desorption energy of what leaves", "definition": "The energy of the products apart less that of the path's end. It includes the surface's relaxation afterwards, and no barrier to it was searched for.", "eV": {"r²SCAN+rVV10": 1.15, "HSE06-D3(BJ)": 1.08, "rev-vdW-DF2": 1.08, "RPBE": 0.52}, "agreement": "The slab's 3 methods with dispersion agree on the sign, and span 0.07 eV, or 6% of r²SCAN+rVV10's value. RPBE, without dispersion, has the same sign as r²SCAN+rVV10.", "zero_point_term_to_add_eV": {"r²SCAN+rVV10": -0.17}}], "notes": ["A separate search over sites and conformers found no product of this equation alone that lies more than 0.05 eV below this path's.", "No rate is given, since the barrier or the vibrations that were calculated don't support one."], "states": {"about": "All of these are r²SCAN+rVV10's, unless a key names another method. An atom's number is its place in the cell, and a bonded neighbour is any atom within about 1.3 times the sum of the covalent radii, which at a saddle can be a mere contact. Energies count from the surface before the step, with any arriving gas far away. An imaginary wavenumber is from DFT's curvature along a direction that the optimiser's model gave, so its size is roughly a lower limit. Stiff vibrations are the harmonic ones above 1300 cm⁻¹, of the atoms around the reacting bonds alone. A slab's gap and edges are those of the whole thin slab at its k-points, surface states and underside included, so they aren't the material's own. Where a molecule has no bound empty level, its LUMO is a state of its box. The dipole is the whole cell's, and is positive where its positive end is on top. Bader's charges are from VASP's smooth valence density, in basins that critic2 found, and in tests lay up to 0.23 e from those of our DFT code (about 6% of Si's, and 10% of H's). ", "in_order": [{"state": "the surface before the step", "is": "a minimum", "lengths_Å": {"Si84–N113": 1.71}, "stiff_vibrations_per_cm": [1572, 3529, 3615], "bonded_neighbours_Å": {"Si84": "O74 1.63, O78 1.64, N113 1.71, N77 1.72", "N113": "H114 1.01, H115 1.01, Si84 1.71"}, "bader_charges_e": {"Si84": 3.18, "N113": -1.66}, "gap_eV": {"r²SCAN+rVV10": 4.44, "HSE06-D3(BJ)": 5.19}, "band_edges_from_the_vacuum_eV": {"r²SCAN+rVV10": {"highest_filled": -5.58, "lowest_empty": -1.15}, "HSE06-D3(BJ)": {"highest_filled": -6.25, "lowest_empty": -1.06}}, "dipole_e_Å": -0.11}, {"state": "the first arriving gas", "is": "a molecule of HF", "lengths_Å": {"F116–H117": 0.92}, "stiff_vibrations_per_cm": [4055], "bonded_neighbours_Å": {"F116": "H117 0.92", "H117": "F116 0.92"}, "bader_charges_e": {"F116": -0.77, "H117": 0.77}, "homo_lumo_gap_eV": {"r²SCAN+rVV10": 9.72, "HSE06-D3(BJ)": 10.73}}, {"state": "the second arriving gas", "is": "a molecule of HF", "lengths_Å": {"F118–H119": 0.92}, "stiff_vibrations_per_cm": [4055], "bonded_neighbours_Å": {"F118": "H119 0.92", "H119": "F118 0.92"}, "bader_charges_e": {"F118": -0.77, "H119": 0.77}, "homo_lumo_gap_eV": {"r²SCAN+rVV10": 9.72, "HSE06-D3(BJ)": 10.73}}, {"state": "the adsorbed complex", "is": "a minimum off the path, the lowest that was found with the gas whole, which may lie at another site", "energy_eV": -1.82, "lengths_Å": {"F118–H117": 5.66, "F116–H117": 0.99, "F118–H119": 1.07, "H119–N113": 1.38, "H117–N79": 1.6}, "stiff_vibrations_per_cm": [1313, 1392, 1574, 1683, 2614, 3434, 3514], "bonded_neighbours_Å": {"N79": "H98 1.03, Si75 1.73, Si62 1.74", "N113": "H115 1.02, H114 1.02, Si84 1.76", "F116": "H117 0.99", "H117": "F116 0.99", "F118": "H119 1.07", "H119": "F118 1.07"}, "bader_charges_e": {"N79": -2.0, "N113": -1.6, "F116": -0.82, "H117": 0.72, "F118": -0.8, "H119": 0.68, "sum over the atoms from the gas": -0.22}, "gap_eV": {"r²SCAN+rVV10": 4.5, "HSE06-D3(BJ)": 5.28}, "dipole_e_Å": -0.44}, {"state": "the path's start", "is": "a minimum", "energy_eV": -1.65, "lengths_Å": {"Si84–F116": 3.51, "F118–H117": 1.01, "N113–H119": 1.02, "F116–H117": 1.35, "F118–H119": 2.54, "Si84–N113": 1.81}}, {"state": "saddle 1", "is": "a saddle", "energy_eV": -1.44, "lengths_Å": {"Si84–F116": 2.22, "F118–H117": 1.0, "N113–H119": 1.02, "F116–H117": 1.39, "F118–H119": 2.19, "Si84–N113": 1.87}, "angles_deg": {"H117–F116–Si84": 94, "N113–Si84–F116": 73, "F116–H117–F118": 168, "H119–F118–H117": 73, "F118–H119–N113": 131, "Si84–N113–H119": 112}, "stiff_vibrations_per_cm": [1356, 1622, 1639, 2638, 3302, 3387, 3432], "bonded_neighbours_Å": {"Si84": "O78 1.61, O74 1.62, N77 1.73, N113 1.87, F116 2.22", "N113": "H119 1.02, H114 1.03, H115 1.03, Si84 1.87", "F116": "Si84 2.22", "H117": "F118 1.00", "F118": "H117 1.00", "H119": "N113 1.02"}, "bader_charges_e": {"Si84": 3.19, "N113": -1.49, "F116": -0.82, "H117": 0.75, "F118": -0.8, "H119": 0.52}, "gap_eV": {"r²SCAN+rVV10": 4.36, "HSE06-D3(BJ)": 5.09}, "dipole_e_Å": -0.07}, {"state": "intermediate 1", "is": "a minimum", "energy_eV": -1.82, "lengths_Å": {"Si84–F116": 1.67, "F118–H117": 0.96, "N113–H119": 1.02, "F116–H117": 1.53, "F118–H119": 5.11, "Si84–N113": 2.07}, "stiff_vibrations_per_cm": [1324, 1605, 1663, 3284, 3339, 3459, 3520], "bonded_neighbours_Å": {"Si84": "O78 1.65, O74 1.69, F116 1.67, N77 1.73, N113 2.07", "N113": "H119 1.02, H115 1.02, H114 1.02, Si84 2.07", "F116": "Si84 1.67", "H117": "F118 0.96", "F118": "H117 0.96", "H119": "N113 1.02"}, "bader_charges_e": {"Si84": 3.22, "N113": -1.37, "F116": -0.85, "H117": 0.79, "F118": -0.8, "H119": 0.48}, "gap_eV": {"r²SCAN+rVV10": 4.4, "HSE06-D3(BJ)": 5.18}, "dipole_e_Å": -0.1}, {"state": "saddle 2", "is": "a saddle", "energy_eV": -1.75, "lengths_Å": {"Si84–F116": 1.64, "F118–H117": 0.95, "N113–H119": 1.01, "F116–H117": 1.57, "F118–H119": 5.33, "Si84–N113": 2.53}, "angles_deg": {"H117–F116–Si84": 115, "N113–Si84–F116": 74, "F116–H117–F118": 174, "H119–F118–H117": 14, "F118–H119–N113": 69, "Si84–N113–H119": 120}, "stiff_vibrations_per_cm": [1628, 1670, 3386, 3414, 3498, 3552], "bonded_neighbours_Å": {"Si84": "O78 1.63, O74 1.66, F116 1.64, N77 1.71", "N113": "H119 1.01, H115 1.02, H114 1.02", "F116": "Si84 1.64", "H117": "F118 0.95", "F118": "H117 0.95", "H119": "N113 1.01"}, "bader_charges_e": {"Si84": 3.21, "N113": -1.29, "F116": -0.85, "H117": 0.79, "F118": -0.8, "H119": 0.45}, "gap_eV": {"r²SCAN+rVV10": 4.47, "HSE06-D3(BJ)": 5.27}, "dipole_e_Å": -0.23}, {"state": "the path's end", "is": "a minimum", "energy_eV": -2.08, "lengths_Å": {"Si84–F116": 1.63, "F118–H117": 0.95, "N113–H119": 1.02, "F116–H117": 1.64, "F118–H119": 4.61, "Si84–N113": 3.7}, "stiff_vibrations_per_cm": [1650, 1676, 3371, 3502, 3556, 3565], "bonded_neighbours_Å": {"Si84": "O78 1.61, O74 1.62, F116 1.63, N77 1.68", "N113": "H119 1.02, H115 1.02, H114 1.02", "F116": "Si84 1.63", "H117": "F118 0.95", "F118": "H117 0.95", "H119": "N113 1.02"}, "bader_charges_e": {"Si84": 3.22, "N113": -1.26, "F116": -0.86, "H117": 0.8, "F118": -0.81, "H119": 0.43}, "gap_eV": {"r²SCAN+rVV10": 4.44, "HSE06-D3(BJ)": 5.2}, "dipole_e_Å": -0.04}, {"state": "the surface after the step", "is": "a minimum", "lengths_Å": {"Si84–F116": 1.59}, "bonded_neighbours_Å": {"Si84": "F116 1.59, O78 1.62, O74 1.62, N77 1.70", "F116": "Si84 1.59"}, "bader_charges_e": {"Si84": 3.22, "F116": -0.85}, "gap_eV": {"r²SCAN+rVV10": 4.47, "HSE06-D3(BJ)": 5.27}, "band_edges_from_the_vacuum_eV": {"r²SCAN+rVV10": {"highest_filled": -5.92, "lowest_empty": -1.45}, "HSE06-D3(BJ)": {"highest_filled": -6.61, "lowest_empty": -1.34}}, "dipole_e_Å": -0.32}, {"state": "the first leaving gas", "is": "a molecule of HF", "lengths_Å": {"F118–H117": 0.92}, "stiff_vibrations_per_cm": [4047], "bonded_neighbours_Å": {"H117": "F118 0.92", "F118": "H117 0.92"}, "bader_charges_e": {"H117": 0.75, "F118": -0.75}, "homo_lumo_gap_eV": {"r²SCAN+rVV10": 9.72, "HSE06-D3(BJ)": 10.73}}, {"state": "the second leaving gas", "is": "a molecule of NH₃", "lengths_Å": {"N113–H119": 1.01}, "stiff_vibrations_per_cm": [1666, 1666, 3452, 3574, 3575], "bonded_neighbours_Å": {"N113": "H115 1.01, H114 1.01, H119 1.01", "H119": "N113 1.01"}, "bader_charges_e": {"N113": -1.25, "H119": 0.42}, "homo_lumo_gap_eV": {"r²SCAN+rVV10": 6.21, "HSE06-D3(BJ)": 6.76}}]}, "structures": {"about": "Positions in Å of the reacting groups and the atoms that hold them, with the vacuum along +z. The minima and saddles are r²SCAN+rVV10's. The slab is periodic in its plane, so two bonded atoms may be printed a cell apart.", "the path's start": "O74 6.59 0.99 14.72; N77 4.37 2.43 14.81; O78 6.86 3.68 14.78; Si84 6.00 2.40 15.22; N113 6.15 2.43 17.02; H114 7.15 2.07 17.31; H115 6.02 3.38 17.39; F116 8.32 1.33 17.63; H117 7.51 0.25 17.69; F118 6.75 -0.41 17.68; H119 5.50 1.80 17.49", "saddle 1": "O74 6.56 0.93 14.74; N77 4.43 2.38 14.77; O78 6.78 3.72 14.70; Si84 6.08 2.38 15.28; N113 5.69 2.78 17.07; H114 6.38 3.47 17.39; H115 4.75 3.18 17.12; F116 7.94 2.07 16.46; H117 7.50 0.89 17.04; F118 7.01 0.16 17.50; H119 5.77 1.96 17.67", "saddle 2": "O74 6.56 1.06 14.69; N77 4.36 2.43 14.92; O78 6.99 3.62 14.86; Si84 6.00 2.45 15.39; N113 5.36 4.40 16.87; H114 6.25 4.73 17.26; H115 5.00 5.17 16.32; F116 6.35 1.99 16.92; H117 7.32 0.76 17.05; F118 7.95 0.07 17.19; H119 4.70 4.27 17.63", "the path's end": "O74 6.64 0.98 14.67; N77 4.41 2.41 14.84; O78 6.88 3.67 14.90; Si84 6.03 2.35 15.26; N113 5.12 4.68 17.99; H114 5.98 4.98 17.53; H115 4.90 5.38 18.69; F116 6.26 2.13 16.86; H117 7.26 0.86 17.15; F118 7.88 0.16 17.30; H119 5.35 3.83 18.49"}, "notes_on_the_results": {"doubts": ["At the path's start F116–H117 and F118–H119 parted already. No saddle was located for that, and one may lie higher."]}, "run_times": ["search for the step's paths with the learned potential PET-MAD and D3(BJ) (119 atoms): 6,890 s on 16 vCPUs (AMD EPYC).", "starts for a second search with the learned potential PET-MAD and D3(BJ) (119 atoms): 371 s on 8 vCPUs (AMD EPYC).", "searches for saddles and their ends with a learned potential, and not DFT (119 atoms): 182 s on one shared H100.", "single points on a second search's paths with the learned potential PET-MAD and D3(BJ) (119 atoms): 305 s on 4 vCPUs (AMD EPYC).", "r²SCAN+rVV10 relaxation in VASP, with the learned potential PET-MAD choosing the steps, 11 runs (113 to 119 atoms): 226 to 973 s each on 32 vCPUs (AMD EPYC, Intel Xeon).", "r²SCAN+rVV10 single point in VASP, after a rough start in RPBE, 16 runs (113 to 119 atoms): 174 to 308 s each on 32 vCPUs (AMD EPYC, Intel Xeon).", "r²SCAN+rVV10 relaxation of a molecule in VASP, with the learned potential PET-MAD choosing the steps, 4 runs (2 to 4 atoms): 79 to 154 s each on 8 vCPUs (AMD EPYC, Intel Xeon).", "r²SCAN+rVV10 single point of a molecule in VASP, after a rough start in RPBE, 4 runs (2 to 4 atoms): 71 to 160 s each on 8 vCPUs (AMD EPYC, Intel Xeon).", "r²SCAN+rVV10 search for saddles and their ends in VASP, with the learned potential PET-MAD choosing the steps (119 atoms): 15,723 s on 32 vCPUs (AMD EPYC).", "search for the lowest product with the learned potential PET-MAD and D3(BJ), 2 runs (117 to 119 atoms): 355 to 394 s each on 16 vCPUs (AMD EPYC, Intel Xeon).", "first guesses at the step's saddles with the learned potential PET-MAD and D3(BJ) (117 atoms): 310 s on 16 vCPUs (AMD EPYC).", "relaxations with a learned potential, and not DFT (113 atoms): 21 s on one shared H100.", "checks of the proposed structures with the learned potential PET-MAD and D3(BJ) (117 atoms): 51 s on 8 vCPUs (AMD EPYC).", "rev-vdW-DF2 single point of a molecule in VASP, after a rough start in RPBE, 3 runs (2 to 4 atoms): 34 to 42 s each on 8 vCPUs (AMD EPYC, Intel Xeon).", "RPBE single point of a molecule in VASP, after a rough start in RPBE, 3 runs (2 to 4 atoms): 18 to 20 s each on 8 vCPUs (AMD EPYC, Intel Xeon).", "HSE06-D3(BJ) single point of a molecule in VASP, after a rough start in RPBE, 3 runs (2 to 4 atoms): 23 to 30 s each on 8 vCPUs (AMD EPYC, Intel Xeon).", "rev-vdW-DF2 single point in VASP, after a rough start in RPBE, 7 runs (113 to 119 atoms): 119 to 219 s each on 16 vCPUs (AMD EPYC, Intel Xeon).", "RPBE single point in VASP, after a rough start in RPBE, 7 runs (113 to 119 atoms): 110 to 190 s each on 16 vCPUs (AMD EPYC, Intel Xeon).", "HSE06-D3(BJ) single point in VASP, after a rough start in RPBE, 7 runs (113 to 119 atoms): 228 to 1,029 s each on 32 vCPUs (AMD EPYC, Intel Xeon).", "r²SCAN+rVV10 force constants by finite differences in VASP, 7 runs (113 to 119 atoms): 1,327 to 6,002 s each on 32 vCPUs (AMD EPYC, Intel Xeon).", "r²SCAN+rVV10 force constants by finite differences in VASP, 3 runs (2 to 4 atoms): 263 to 560 s each on 8 vCPUs (AMD EPYC, Intel Xeon).", "search for adsorbed complexes with the learned potential PET-MAD and D3(BJ), 3 runs (119 atoms): 726 to 982 s each on 16 vCPUs (AMD EPYC, Intel Xeon)."]}